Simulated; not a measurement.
{"formula": "ZrNb3Ru4", "space_group": "Pmmm", "property": "magnetic ground state among collinear orders", "method": {"name": "r²SCAN", "program": "dft", "known_error": "On metals with no moment on V to Ni or in an f shell in our tests, it told rightly whether a magnet has a net moment or is an antiferromagnet in 4 of 7, gave moments to 7 of 18 that have no magnetic order, and made weak magnets' moments several times too large. Its competing phases and elements may have used any of our builds. Put on one zero, their energies agreed within 0.13 meV per atom in nine of ten, but about one magnetic run in fifty ended in another state."}, "notes": ["The moments are spins alone, and a site's is that within a sphere whose radius is about 0.4 of its atom's shortest bond.", "A label such as Nb1 counts that element's sites, in the structure's order.", "The polarisation is averaged over about 0.1 eV."], "caution": "Some of these results are doubtful; see the notes after them.", "structure": {"cell": {"a": 3.164, "b": 4.527, "c": 9.041}, "sites": [["Zr", "1a", 0, 0, 0], ["Nb", "1c", 0, 0, 0.5], ["Nb", "2r", 0, 0.5, 0.254], ["Ru", "1f", 0.5, 0.5, 0], ["Ru", "1h", 0.5, 0.5, 0.5], ["Ru", "2s", 0.5, 0, 0.2571]], "relaxed_in": "r²SCAN", "starting_structure": "a calculated one from the Alexandria database"}, "values": {"magnetic_order": "ferromagnetic", "kind_of_order_is_decided_in_this_method": true, "net_moment_μB_per_formula_unit": 1.43, "magnetisation_T": 0.13, "site_moments_μB": {"Zr": -0.04, "Nb1": 0.06, "Nb2": 0.07, "Ru1": 0.27, "Ru2": 0.45, "Ru3": 0.33}, "spin_polarisation_at_fermi_level_percent": 54, "list_of_orders": [{"order": "parallel spins", "energy_meV_per_magnetic_atom": 0}, {"order": "spins opposed in none of the Ru2–Ru3 pairs at 3.15 Å, all of the Ru1–Ru1 pairs at 3.16 Å, none of the Ru1–Ru2 pairs at 4.52 Å and none of the Ru2–Ru2 pairs at 4.53 Å", "energy_meV_per_magnetic_atom": 7.8}, {"order": "spins opposed in half of the Ru2–Ru3 pairs at 3.15 Å and all of the Ru2–Ru2 pairs at 4.53 Å (0.2 μB on only 3/4 of the Ru)", "energy_meV_per_magnetic_atom": 12.1}]}, "ground_state": {"method": "r²SCAN", "program": "dft", "energy_above_hull_meV_per_atom": 81}, "notes_on_the_results": {"notes": ["By their coarse meshes of k-points, the list's energies can be several meV off.", "DFT often gives a metal weak moments that the real one lacks, so this one's may not be real.", "This is the lowest state found from 22 collinear starts. The list's distances and energies, per Ru, are from rougher runs with fewer k-points, on the structure relaxed from parallel spins. With the two compared states relaxed and with the full k-points, the best other state lies 5.4 meV per Ru higher. The list leaves out further states, from +12.2 up.", "The ground state leaves out spin–orbit coupling, which is strong on Ru, and can change or remove the moments, and with them the order and any gap."]}}